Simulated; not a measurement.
{"title": "SiH₄(g) → SiH₃* + H*, at the two atoms of one dimer (bare Si and bare Ga) on Si(001)-2×1", "sort": "dissociative adsorption", "process": "epitaxy on Si from the vapour, or its doping, pretreatment or contamination", "equation": "SiH₄(g) → SiH₃* + H*", "surface": "Si(001)-2×1: rows of dimers, eight to a cell. It is clean. The site is the two atoms of one dimer (Si and Ga), which are bare. In the equation, * marks a group on the surface.", "molecules": ["silane"], "series": [{"series": "dissociative adsorption, as the site's atoms change (reaction: SiH₄(g) → SiH₃* + H*; crystal: Si; face: (001)-2×1; cover of the other sites: none; site: the two atoms of one dimer)", "what_changes": "the site's atoms", "here": "at the two atoms of one dimer (bare Si and bare Ga)"}, {"series": "dissociative adsorption, as the reaction changes (crystal: Si; face: (001)-2×1; cover of the other sites: none; at the two atoms of one dimer (bare Si and bare Ga))", "what_changes": "the reaction", "here": "SiH₄(g) → SiH₃* + H*"}], "method": {"slab": "The slab has 7 atomic layers, and was built at the bulk's r²SCAN+rVV10 lattice constants. Its lowest two layers are held, as is the underside's ending of H. The top's reconstruction and cover were chosen, and weren't tested against others. For this record DFT relaxed all but the 64 held atoms of the slab's 144 (GaSi₁₁₁H₃₂), in a periodic cell of 15.37 by 15.37 Å at 90° (2.36 nm²) that is 25 Å high.", "dft": "Plane-wave PAW DFT in our DFT code, with a cutoff of 510 eV (around which the plane waves fade out), the single k-point (0.25, 0.25), Gaussian smearing of 0.02 eV and a dipole correction. Each gas is one molecule in a box, at the same cutoff. Structures were converged on r²SCAN+rVV10's own forces, to 0.03 eV/Å unless a doubt says otherwise, by our optimiser, in which a learned potential only chooses the next point. Each energy is then a single point with a search for lower electronic states, magnetic ones included. The values in HSE06-D3(BJ), rev-vdW-DF2 and RPBE are such single points on r²SCAN+rVV10's structures, and not those methods' own minima or saddles. RPBE has no dispersion term, so can put a state that dispersion binds, as it does a large adsorbed molecule, far too high.", "search": "Paths were searched with the potential PET-MAD (PET-MAD-S 1.6, learned from r²SCAN without spin), with D3(BJ) added. From 2 choices of reacting atoms it relaxed 324 poses with the bonds half made, tried to climb from 48 of them to saddles, and drove the bonds from 30 other starts, and found 35 paths, repeats included. The choices were of these sorts: SiH₃ goes to the Si atom and H to the Ga atom; SiH₃ goes to the Ga atom and H to the Si atom. Some of those tries were on this slab with its other bare atoms of group IV capped by H, since the potential can let them catch the fragments. A saddle from there was only a first guess on the bare slab. 6 of the lowest paths were then tried in DFT. The record gives one that runs downhill from the gas if there is one, and otherwise the lowest, preferring those without side reactions. Each saddle has a negative curvature in DFT, and was followed down on both sides. A lower path, or another reaction altogether, may exist. Any barrier between the gas and the path's start wasn't searched for in DFT.", "zero_point_terms": "They are harmonic, from the vibrations of 11 atoms at and around the reacting bonds, with all the others held. Each is for r²SCAN+rVV10's own states, and needn't suit a method whose value is between others.", "warnings": "The optimiser's points go through the program's interface for dynamics, which can warn of a trajectory's energy whenever the search jumps to an unrelated structure. A real change of electronic state at a given structure shows against its single point, and is then listed as a doubt."}, "known_errors": ["This sort of step missed our check against measurements. Against 3 measured activation energies of hydrides' and HCl's sticking on Si(001) and Ge(001), with zero-point terms added and the lowest of our mechanisms for each, r²SCAN+rVV10 was off by 0.33 eV on average (98% of their mean size), and too low in each. On the same structures the error was 0.26 eV (77%) in HSE06-D3(BJ), 0.21 eV (62%) in rev-vdW-DF2, 0.19 eV (57%) in RPBE. An apparent activation energy of sticking is only a rough measure of the saddle's energy from the gas.", "In 94 random steps of this kind, a second search with two to four times the tries found a path more than 0.1 eV lower, or one with no barrier, in 6, where barriers averaged 1.0 eV. Six slower ones hadn't ended, and neither search can find a mechanism that wasn't among its routes.", "On our structures, mostly of non-metals, VASP's single points repeated 133 of r²SCAN+rVV10's barriers to 0.008 eV on average (1% of their mean size), and 159 reaction energies to 0.012 eV (1%). A finer k-mesh moved such values by under 0.01 eV on average (under 1%), and by 0.17 eV at most.", "Energies are electronic ones, extrapolated to no smearing, with no zero-point, thermal or entropy terms and no spin–orbit coupling. They hold for this slab and coverage, and the slab's size wasn't varied for this case."], "doubts": ["Some of these results are doubtful; see the notes after them."], "reacting_bonds": {"site_and_mechanism": "SiH₃ goes to the Si atom and H to the Ga atom", "bonds_to_form": ["Si145–Si11", "H146–Ga12"], "bonds_to_break": ["Si145–H146"]}, "outcome": "One saddle was found on the path.", "values": [{"quantity": "barrier", "definition": "The energy of the saddle less that of the adsorbed complex. The path itself starts 0.10 eV above the latter, and no barrier between those two was calculated.", "eV": {"r²SCAN+rVV10": 0.68, "HSE06-D3(BJ)": 0.79, "rev-vdW-DF2": 0.73, "RPBE": 0.56}, "agreement": "The slab's 3 methods with dispersion span 0.11 eV, or 16% of r²SCAN+rVV10's value.", "zero_point_term_to_add_eV": {"r²SCAN+rVV10": -0.04}}, {"quantity": "saddle's energy from the gas", "definition": "The energy of the saddle less that of the reactants apart. It's negative where the saddle lies below the gas's level.", "eV": {"r²SCAN+rVV10": 0.24, "HSE06-D3(BJ)": 0.22, "rev-vdW-DF2": 0.34, "RPBE": 0.71}, "agreement": "The slab's 3 methods with dispersion agree on the sign, and span 0.12 eV, or 50% of r²SCAN+rVV10's value. RPBE, without dispersion, has the same sign as r²SCAN+rVV10.", "zero_point_term_to_add_eV": {"r²SCAN+rVV10": 0.0}}, {"quantity": "reverse barrier", "definition": "The energy of the saddle less that of the path's end.", "eV": {"r²SCAN+rVV10": 1.55, "HSE06-D3(BJ)": 1.62, "rev-vdW-DF2": 1.51, "RPBE": 1.51}, "agreement": "The slab's 3 methods with dispersion span 0.11 eV, or 7% of r²SCAN+rVV10's value.", "zero_point_term_to_add_eV": {"r²SCAN+rVV10": -0.02}}, {"quantity": "largest rise", "definition": "Each method's own largest rise from one state to a later one, between the reactants and the products, among the states that it calculated. In r²SCAN+rVV10 it's from the adsorbed complex to the saddle.", "eV": {"r²SCAN+rVV10": 0.68, "HSE06-D3(BJ)": 0.79, "rev-vdW-DF2": 0.73, "RPBE": 0.71}, "agreement": "The slab's 3 methods with dispersion span 0.11 eV, or 16% of r²SCAN+rVV10's value.", "zero_point_term_to_add_eV": {"r²SCAN+rVV10": -0.04}}, {"quantity": "adsorption energy", "definition": "The energy of the adsorbed complex less that of the reactants apart. It's negative where the gas binds, before it reacts. Only places near the reacting sites were searched.", "eV": {"r²SCAN+rVV10": -0.44, "HSE06-D3(BJ)": -0.57, "rev-vdW-DF2": -0.39, "RPBE": 0.15}, "agreement": "The slab's 3 methods with dispersion agree on the sign, and span 0.18 eV, or 41% of r²SCAN+rVV10's value. RPBE, without dispersion, has the opposite sign to r²SCAN+rVV10.", "zero_point_term_to_add_eV": {"r²SCAN+rVV10": 0.04}}, {"quantity": "reaction energy", "definition": "The energy of the path's end less that of the reactants apart. It's negative where the step releases energy. The product is the minimum in which this path ends, and may not be the lowest.", "eV": {"r²SCAN+rVV10": -1.31, "HSE06-D3(BJ)": -1.4, "rev-vdW-DF2": -1.17, "RPBE": -0.8}, "agreement": "The slab's 3 methods with dispersion agree on the sign, and span 0.23 eV, or 18% of r²SCAN+rVV10's value. RPBE, without dispersion, has the same sign as r²SCAN+rVV10.", "zero_point_term_to_add_eV": {"r²SCAN+rVV10": 0.01}}, {"quantity": "reaction energy to the lowest product found", "definition": "The same equation's energy, to the lowest product of a separate search over sites and conformers, which a learned potential proposed and DFT relaxed. No path to that product was calculated. This case's series take this value. Its route or site, before it relaxed: SiH₃ goes to the Ga atom and H to the Si atom. In it Si11 is bonded to H146, Si27, Si23 and Ga12; Ga12 is bonded to Si145, Si24, Si11 and Si28; Si145 is bonded to H147, H149, H148 and Ga12; H146 is bonded to Si11.", "eV": {"r²SCAN+rVV10": -1.43, "HSE06-D3(BJ)": -1.49, "rev-vdW-DF2": -1.29, "RPBE": -0.95}, "agreement": "The slab's 3 methods with dispersion agree on the sign, and span 0.20 eV, or 14% of r²SCAN+rVV10's value. RPBE, without dispersion, has the same sign as r²SCAN+rVV10."}], "rate_constants": {"about": "log₁₀ of rates in s⁻¹ over one saddle at one site, by harmonic transition-state theory. Each takes its method's energies, and r²SCAN+rVV10's quantum vibrations of the atoms that the zero-point terms cover, with those under 50 cm⁻¹ raised to that. The spread is that of the methods with dispersion. It isn't the whole error, since tunnelling, other paths, anharmonic motion and the other atoms' entropy are left out. None is given where a barrier is too low for the theory, or from a molecule that the method binds by under 3kT. They haven't been checked against measurements, and aren't rates of growth or etching.", "tables": [{"of": "From the gas over the saddle. It's for a free site and an ideal gas at 1 Torr, and holds while adsorbed molecules mostly desorb again. None is given where they would mostly fill the site.", "rates": [{"celsius": 400, "log10_per_second": {"r²SCAN+rVV10": 1.0, "HSE06-D3(BJ)": 1.2, "rev-vdW-DF2": 0.3, "RPBE": -2.5}, "spread_in_decades": 0.9}, {"celsius": 600, "log10_per_second": {"r²SCAN+rVV10": 1.6, "HSE06-D3(BJ)": 1.8, "rev-vdW-DF2": 1.1, "RPBE": -1.1}, "spread_in_decades": 0.7}, {"celsius": 800, "log10_per_second": {"r²SCAN+rVV10": 2.0, "HSE06-D3(BJ)": 2.1, "rev-vdW-DF2": 1.6, "RPBE": -0.2}, "spread_in_decades": 0.5}, {"celsius": 1000, "log10_per_second": {"r²SCAN+rVV10": 2.3, "HSE06-D3(BJ)": 2.4, "rev-vdW-DF2": 1.9, "RPBE": 0.4}, "spread_in_decades": 0.5}]}, {"of": "From the adsorbed complex over the saddle. The molecule can desorb instead, so this doesn't rank gases by how readily they react.", "rates": [{"celsius": 400, "log10_per_second": {"r²SCAN+rVV10": 7.6, "HSE06-D3(BJ)": 6.8, "rev-vdW-DF2": 7.2, "RPBE": null}, "spread_in_decades": 0.8}, {"celsius": 600, "log10_per_second": {"r²SCAN+rVV10": 8.7, "HSE06-D3(BJ)": 8.1, "rev-vdW-DF2": 8.4, "RPBE": null}, "spread_in_decades": 0.6}, {"celsius": 800, "log10_per_second": {"r²SCAN+rVV10": 9.4, "HSE06-D3(BJ)": 8.9, "rev-vdW-DF2": 9.2, "RPBE": null}, "spread_in_decades": 0.5}, {"celsius": 1000, "log10_per_second": {"r²SCAN+rVV10": 9.9, "HSE06-D3(BJ)": 9.5, "rev-vdW-DF2": 9.7, "RPBE": null}, "spread_in_decades": 0.4}]}, {"of": "Backwards from the path's end over the saddle.", "rates": [{"celsius": 400, "log10_per_second": {"r²SCAN+rVV10": 0.9, "HSE06-D3(BJ)": 0.4, "rev-vdW-DF2": 1.2, "RPBE": 1.2}, "spread_in_decades": 0.8}, {"celsius": 600, "log10_per_second": {"r²SCAN+rVV10": 3.5, "HSE06-D3(BJ)": 3.2, "rev-vdW-DF2": 3.8, "RPBE": 3.8}, "spread_in_decades": 0.6}, {"celsius": 800, "log10_per_second": {"r²SCAN+rVV10": 5.2, "HSE06-D3(BJ)": 4.9, "rev-vdW-DF2": 5.4, "RPBE": 5.4}, "spread_in_decades": 0.5}, {"celsius": 1000, "log10_per_second": {"r²SCAN+rVV10": 6.3, "HSE06-D3(BJ)": 6.1, "rev-vdW-DF2": 6.5, "RPBE": 6.5}, "spread_in_decades": 0.4}]}]}, "notes": ["HSE06-D3(BJ)'s values are less sure, since the program warned of the surface before the step, the saddle, the path's end and the adsorbed complex (dispersion reference change)."], "states": {"about": "All of these are r²SCAN+rVV10's, unless a key names another method. An atom's number is its place in the cell, and a bonded neighbour is any atom within about 1.3 times the sum of the covalent radii, which at a saddle can be a mere contact. Energies count from the surface before the step, with any arriving gas far away. An imaginary wavenumber is from DFT's curvature along a direction that the optimiser's model gave, so its size is a lower limit. Stiff vibrations are the harmonic ones above 1300 cm⁻¹, of the atoms around the reacting bonds alone. Bader's charges are left out where their basins were doubtful, and on a slab with covalent bonds between like atoms, where their signs can mislead. Löwdin's are on another scale, and are too positive by the electrons that their orbitals miss, as their mean shows. Atoms' moments are Hirshfeld's. A slab's gap and edges are those of the whole thin slab at its k-points, surface states and underside included, so they aren't the material's own. Those points omit Γ, so they can overstate even the slab's gap, and serve only to compare states. Where a molecule has no bound empty level, its LUMO is a state of its box. The dipole is the whole cell's, and is positive where its positive end is on top.", "in_order": [{"state": "the surface before the step", "is": "a minimum", "bonded_neighbours_Å": {"Si11": "Si23 2.34, Si27 2.34, Ga12 2.39", "Ga12": "Si28 2.38, Si24 2.38, Si11 2.39"}, "loewdin_charges_e": {"Si11": 0.03, "Ga12": 0.08, "mean of all atoms": 0.04}, "moments_muB": {"cell": 1.0, "Si11": 0.57}, "gap_eV": {"r²SCAN+rVV10": 0.55, "HSE06-D3(BJ)": 0.92}, "band_edges_from_the_vacuum_eV": {"r²SCAN+rVV10": {"highest_filled": -5.21, "lowest_empty": -4.65}, "HSE06-D3(BJ)": {"highest_filled": -5.35, "lowest_empty": -4.44}}, "dipole_e_Å": -0.23}, {"state": "the arriving gas", "is": "a molecule of SiH₄", "lengths_Å": {"Si145–H146": 1.48}, "stiff_vibrations_per_cm": [2237, 2242, 2243, 2244], "bonded_neighbours_Å": {"Si145": "H148 1.48, H147 1.48, H146 1.48, H149 1.48", "H146": "Si145 1.48"}, "loewdin_charges_e": {"Si145": 0.56, "H146": -0.08, "mean of all atoms": 0.05}, "homo_lumo_gap_eV": {"r²SCAN+rVV10": 8.81, "HSE06-D3(BJ)": 9.0}}, {"state": "the adsorbed complex", "is": "a minimum off the path, the lowest that was found with the gas whole, which may lie at another site", "energy_eV": -0.44, "lengths_Å": {"Si145–H146": 1.47, "H148–Si14": 1.81, "Si145–Si14": 3.0}, "stiff_vibrations_per_cm": [1783, 2239, 2270, 2286], "bonded_neighbours_Å": {"Si14": "H148 1.81, Si26 2.35, Si30 2.35, Si13 2.40", "Si145": "H146 1.47, H149 1.47, H147 1.48, H148 1.56", "H146": "Si145 1.47", "H148": "Si145 1.56, Si14 1.81"}, "loewdin_charges_e": {"Si14": 0.24, "Si145": 0.66, "H146": -0.06, "H148": -0.07, "mean of all atoms": 0.04}, "moments_muB": {"cell": 1.0, "Si11": 0.57}, "gap_eV": {"r²SCAN+rVV10": 0.66, "HSE06-D3(BJ)": 1.01}, "dipole_e_Å": 0.04, "other_bonds_since_the_reactants": "Si14–H148 formed"}, {"state": "the path's start", "is": "a minimum", "energy_eV": -0.34, "lengths_Å": {"Si145–Si11": 3.86, "H146–Ga12": 1.99, "Si145–H146": 1.52}}, {"state": "the saddle", "is": "a saddle", "energy_eV": 0.24, "lengths_Å": {"Si145–Si11": 2.7, "H146–Ga12": 1.65, "Si145–H146": 1.77}, "angles_deg": {"H146–Si145–Si11": 89, "Si145–H146–Ga12": 105}, "imaginary_wavenumber_per_cm": 259, "stiff_vibrations_per_cm": [1647, 2066, 2155, 2242], "bonded_neighbours_Å": {"Si11": "Si23 2.33, Si27 2.34, Si145 2.70, Ga12 2.47", "Ga12": "H146 1.65, Si24 2.38, Si28 2.39, Si11 2.47, Si145 2.72", "Si145": "H148 1.48, H147 1.49, H149 1.50, H146 1.77, Si11 2.70, Ga12 2.72", "H146": "Ga12 1.65, Si145 1.77"}, "loewdin_charges_e": {"Si11": 0.03, "Ga12": -0.03, "Si145": 0.59, "H146": -0.05, "mean of all atoms": 0.04}, "moments_muB": {"cell": 1.0, "Si11": 0.4}, "gap_eV": {"r²SCAN+rVV10": 0.41, "HSE06-D3(BJ)": 0.74}, "dipole_e_Å": -0.14}, {"state": "the path's end", "is": "a minimum", "energy_eV": -1.31, "lengths_Å": {"Si145–Si11": 2.33, "H146–Ga12": 1.55, "Si145–H146": 4.25}, "stiff_vibrations_per_cm": [1936, 2176, 2194, 2213], "bonded_neighbours_Å": {"Si11": "Si145 2.33, Si23 2.35, Si27 2.36, Ga12 2.46", "Ga12": "H146 1.55, Si28 2.44, Si11 2.46, Si24 2.46", "Si145": "H148 1.49, H147 1.49, H149 1.49, Si11 2.33", "H146": "Ga12 1.55"}, "loewdin_charges_e": {"Si11": -0.02, "Ga12": -0.06, "Si145": 0.41, "H146": -0.07, "mean of all atoms": 0.04}, "moments_muB": {"cell": 1.0, "Si7": 0.49}, "gap_eV": {"r²SCAN+rVV10": 0.51, "HSE06-D3(BJ)": 0.81}, "dipole_e_Å": -0.3}]}, "structures": {"about": "Positions in Å of the reacting groups and the atoms that hold them, with the vacuum along +z. The slab is periodic in its plane, so two bonded atoms may be printed a cell apart. The minima and saddles are r²SCAN+rVV10's.", "the path's start": "Si11 8.20 7.69 14.97; Ga12 10.61 7.69 14.82; Si23 7.76 5.70 13.81; Si24 11.48 5.72 13.78; Si27 7.76 9.67 13.81; Si28 11.48 9.66 13.78; Si145 10.66 7.48 17.93; H146 11.41 7.74 16.63; H147 11.72 7.41 18.96; H148 9.76 8.63 18.15; H149 9.94 6.20 17.80", "the saddle": "Si11 8.31 7.69 14.83; Ga12 10.77 7.69 14.92; Si23 7.78 5.68 13.79; Si24 11.47 5.72 13.77; Si27 7.78 9.72 13.79; Si28 11.44 9.67 13.76; Si145 9.43 7.37 17.27; H146 11.02 7.71 16.56; H147 10.30 6.62 18.22; H148 9.16 8.73 17.76; H149 8.20 6.51 17.27", "the path's end": "Si11 8.30 7.71 15.08; Ga12 10.75 7.69 15.27; Si23 7.75 5.84 13.78; Si24 11.47 5.86 13.79; Si27 7.79 9.63 13.82; Si28 11.44 9.54 13.82; Si145 7.19 7.59 17.13; H146 11.42 7.65 16.67; H147 7.59 6.34 17.82; H148 7.56 8.75 17.99; H149 5.72 7.58 16.94"}, "notes_on_the_results": {"doubts": ["The program warned of the lowest product in HSE06-D3(BJ) (dispersion reference change)."]}, "run_times": ["relaxations with the learned potential PET-MAD and D3(BJ) (144 atoms): 81 s on 8 vCPUs (AMD EPYC).", "r²SCAN+rVV10 relaxation in our DFT code, with the learned potential PET-MAD choosing the steps, 12 runs (144 to 149 atoms): 201 to 1,249 s each on 16 vCPUs (AMD EPYC, Intel Xeon).", "r²SCAN+rVV10 single point in our DFT code, with a search for lower electronic states, 15 runs (144 to 149 atoms): 99 to 434 s each on 16 vCPUs (AMD EPYC, AMD EPYC 9755, Intel Xeon, Intel Xeon 6975P-C).", "search for the step's paths with the learned potential PET-MAD and D3(BJ), 3 runs (149 to 163 atoms): 1,550 to 2,133 s each on 16 vCPUs (AMD EPYC).", "r²SCAN+rVV10 relaxation of a molecule in our DFT code, with the learned potential PET-MAD choosing the steps (5 atoms): 19 s on 8 vCPUs (AMD EPYC).", "r²SCAN+rVV10 single point of a molecule in our DFT code, with a search for lower electronic states (5 atoms): 20 s on 8 vCPUs (AMD EPYC).", "r²SCAN+rVV10 search for saddles and their ends in our DFT code, with the learned potential PET-MAD choosing the steps (149 atoms): 8,731 s on 16 vCPUs (AMD EPYC).", "search for the lowest product with the learned potential PET-MAD and D3(BJ) (149 atoms): 517 s on 16 vCPUs (AMD EPYC).", "rev-vdW-DF2 single point in our DFT code, with a search for lower electronic states, 2 runs (144 to 149 atoms): 105 to 195 s each on 16 vCPUs (AMD EPYC, AMD EPYC 9755).", "RPBE single point in our DFT code, with a search for lower electronic states, 2 runs (144 to 149 atoms): 62 to 124 s each on 16 vCPUs (AMD EPYC, Intel Xeon 6975P-C).", "HSE06-D3(BJ) single point in our DFT code, with a search for lower electronic states (149 atoms): 26 s on one H100.", "rev-vdW-DF2 single point of a molecule in our DFT code, with a search for lower electronic states (5 atoms): 10 s on 8 vCPUs (AMD EPYC).", "RPBE single point of a molecule in our DFT code, with a search for lower electronic states (5 atoms): 6 s on 8 vCPUs (AMD EPYC).", "HSE06-D3(BJ) single point of a molecule in our DFT code, with a search for lower electronic states (5 atoms): 15 s on 8 vCPUs (AMD EPYC).", "HSE06-D3(BJ) single point in our DFT code, with a search for lower electronic states (144 atoms): 24 s on one H200.", "rev-vdW-DF2 single points on 3 structures in our DFT code, with a search for lower electronic states (149 atoms): 439 s on 16 vCPUs (AMD EPYC).", "RPBE single points on 3 structures in our DFT code, with a search for lower electronic states (149 atoms): 239 s on 16 vCPUs (AMD EPYC).", "HSE06-D3(BJ) single points on 3 structures in our DFT code, with a search for lower electronic states (149 atoms): 69 s on one H200.", "r²SCAN+rVV10 force constants by finite differences in our DFT code, 4 runs (144 to 149 atoms): 655 to 1,819 s each on 16 vCPUs (AMD EPYC).", "r²SCAN+rVV10 force constants by finite differences in our DFT code (5 atoms): 48 s on 8 vCPUs (AMD EPYC)."]}